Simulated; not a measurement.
{"formula": "GaAl2SnSe6", "space_group": "C2/c", "property": "refractive index and optical absorption", "method": {"name": "r²SCAN+rVV10 by independent particles, moved to HSE06's gap, without excitons, local fields, phonons or spin–orbit coupling", "program": "dft", "known_error": "We have no test on magnets, and in our tests on 54 other crystals with direct gaps over 1.2 eV, it missed the refractive index measured below the gap by 3% on average."}, "notes": ["In a magnet one shift for all transitions is crude, and those within an ion's own shell, which colour many such crystals, are missing. Its magnetic order, with its orbitals, has less symmetry than the given structure, and so adds to any difference between polarisations. Domains, or warmth, would average that part out. Local fields would lower the index and the absorption most for light polarised perpendicular to its layers. In our tests on four layered semiconductors, that index less the one within the layers was 0.2 to 0.6 too high, so a large birefringence may be half the real one, and a small one many times too small or of the wrong sign.", "The onsets share the error of HSE06's gap. We have no test on such magnets, and in our tests on 44 magnetic insulators of 3d metals HSE06 missed the measured gap by 0.7 eV on average.", "The remaining notes are on the crystal's structure and ground state.", "r²SCAN+rVV10 can choose the wrong magnetic order, or give one to a crystal that really has none."], "caution": "The crystal's structure or ground state is in some doubt; see the notes after the results.", "values": {"refractive_index_at_long_wavelengths": 3.0, "electronic_permittivity": 8.97, "refractive_index_at_589_nm": 2.69, "refractive_index_at_589_nm_by_polarisation": {"at 12° from a": 2.45, "nearly perpendicular to the ac plane": 2.63, "at 33° from c": 2.99}, "birefringence_at_long_wavelengths": 0.429, "birefringence_at_589_nm": 0.541, "abbe_number": null, "onset_of_direct_absorption_at_1_per_μm_eV": 0.63, "onset_above_band_gap_eV": 0.16, "onset_of_direct_absorption_at_10_per_μm_eV": 0.69, "direct_absorption_at_589_nm_per_μm": 8.1, "efficiency_of_an_ideal_solar_cell_0.5_μm_thick_by_direct_absorption_percent": 6.8}, "structure": {"cell": {"a": 13.366, "b": 12.889, "c": 6.815, "beta": 111.76}, "sites": [["Ga", "4e", 0, 0.179, 0.25], ["Al", "8f", 0.074, 0.4117, 0.6258], ["Sn", "4e", 0, 0.9144, 0.25], ["Se", "8f", 0.1231, 0.426, 1.0088], ["Se", "8f", 0.1282, 0.2459, 0.5767], ["Se", "8f", 0.1285, 0.0674, 0.1747]], "relaxed_in": "r²SCAN+rVV10", "starting_structure": "a calculated one from the Alexandria database"}, "ground_state": {"method": "r²SCAN+rVV10", "program": "dft", "energy_above_hull_meV_per_atom": 105, "magnetic_order": "antiferromagnetic"}, "notes_on_the_results": {"notes": ["Every transition is moved up by 0.30 eV, which makes the least direct gap 0.62 eV, as in HSE06. The band gap in HSE06 is 0.46 eV, and without phonons nothing is absorbed between the two.", "The transition across r²SCAN+rVV10's least direct gap is forbidden or nearly so: its Kane energy 2|p|²/m is under 0.01 eV. No transition at that point up to 3.0 eV higher has a mean Kane energy of 1 eV. But absorption is strong just above that gap, so the transition across the least direct gap doesn't describe the edge.", "The polarisations' onsets lie close together: their spread, from where one reaches 1 per μm to where all do, is 0.02 eV.", "Up to 8 eV, the mean ε₂, smoothed by 0.1 eV, has 5 peaks, of which the lowest in energy and the most prominent are 7.6 at 0.7 eV, 2.9 at 2.5 eV, 10 at 5.0 eV and 8.9 at 6.4 eV.", "Light of 589 nm lies above the direct gap, so the index there is the real part of a complex one, which we haven't tested and which can change fast with the wavelength. The mean index doesn't rise from 656 nm to 486, where it is 2.90 and 2.80, so it has no Abbe number.", "Sunlight (AM1.5G) offers 66.8 mA/cm² above the band gap of 0.46 eV, of which a film 500 nm thick on a mirror, with no reflection at its front, absorbs 37.6 by direct transitions. With only the radiative loss of a perfect absorber with that gap, a film's efficiency would be 6.8%.", "The remaining notes are on the crystal's structure and ground state.", "A non-collinear magnetic order, of which none was calculated, is likely to be lower.", "In its magnetic order, a distortion strains the crystal by up to 0.3% and shifts atoms by up to 0.02 Å, which is averaged out in the structure that is given.", "The ground state's band edges weren't searched for again with spin–orbit coupling, so its gap with that may be too wide.", "In r²SCAN+rVV10, a gap as narrow as this crystal's is often half the real one, or less."]}, "run_times": {"this_property": ["HSE06 single point with band energies, 2 runs (40 atoms, 6 k-points, spin-polarised): 76 s (bands at 3 k-points) and 1.7 min (bands at 7 k-points) on 32 vCPUs (AMD EPYC).", "r²SCAN+rVV10 single point with independent-particle optics (40 atoms, 80 k-points, 40-point k-mesh for the optics, 452 bands, k·p interpolation between the k-points, spin-polarised): 3.9 min on 16 vCPUs (AMD EPYC).", "r²SCAN+rVV10 single point with independent-particle optics (40 atoms, 80 k-points, 1 k-point for the optics, 51 empty bands, spin-polarised): 22 min on 16 vCPUs (Intel Xeon).", "Together these used 8.6 vCPU-hours."]}}